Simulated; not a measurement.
{"formula": "CsMoO2(NO3)3", "space_group": "C2", "property": "surface energy and band edges", "of": {"face": "(1 1 1)", "terminations": ["O, with N at 1.15 Å, O at 1.24 Å, O at 1.59 Å, O at 1.72 Å, O at 1.92 Å, O2N (out of O3N) at 2.17 Å and N at 2.33 Å beneath it as cut", "O (out of O3N), with ON at 1.17 Å, O at 1.31 Å, O2N at 1.67 Å, O at 1.89 Å and O at 2.33 Å beneath it as cut"]}, "method": {"name": "r²SCAN on a slab", "program": "dft"}, "notes": ["The cut isn't flat, but goes round some atoms.", "The cut breaks 9.9 Cs–O (3.19 to 3.48 Å) bonds per nm², for the two new faces together.", "The slab's two sides differ, so its energy and stress are their means, and any pair of numbers is in the order of the terminations.", "The slab is bare and stoichiometric. A learned potential (PET-OMat) chose its cut.", "The remaining notes are on the crystal's structure and ground state.", "In a wide-gap oxide of Ti, V, Nb, Ta, Mo or W, the gap in r²SCAN is typically 0 to 15% below the measured edge of absorption, by our tests."], "caution": "Some of these results are doubtful; see the notes after them.", "structure": {"cell": {"a": 13.052, "b": 8.397, "c": 10.012, "beta": 114.56}, "sites": [["Cs", "2a", 0, 0, 0], ["Cs", "2b", 0, 0.3918, 0.5], ["Mo", "4c", 0.1951, 0.8877, 0.7113], ["N", "4c", 0.1243, 0.5866, 0.2161], ["N", "4c", 0.1535, 0.0261, 0.4169], ["N", "4c", 0.1765, 0.3521, 0.958], ["O", "4c", 0.0386, 0.6616, 0.1844], ["O", "4c", 0.0938, 0.2954, 0.8605], ["O", "4c", 0.0919, 0.9415, 0.7615], ["O", "4c", 0.115, 0.1327, 0.3281], ["O", "4c", 0.1363, 0.0444, 0.5402], ["O", "4c", 0.1458, 0.4621, 0.2998], ["O", "4c", 0.1543, 0.7141, 0.6192], ["O", "4c", 0.1939, 0.2998, 0.0955], ["O", "4c", 0.1997, 0.6189, 0.1718], ["O", "4c", 0.2029, 0.9084, 0.4047], ["O", "4c", 0.2422, 0.4457, 0.9457]], "relaxed_in": "r²SCAN", "starting_structure": "a calculated one from the Materials Project", "slab": {"atoms": 160, "thickness_A": 24.7, "surface_cell": {"a": 7.76, "b": 13.07, "gamma": 85.4}}}, "values": {"mean_surface_energy_J_per_m2": null, "ionisation_energy_eV": null, "electron_affinity_eV": null}, "ground_state": {"method": "r²SCAN", "program": "dft", "energy_above_hull_meV_per_atom": 0, "magnetic_order": "none"}, "notes_on_the_results": {"notes": ["As cut, the slab has an electric field inside, from a polar cut or from charge that passes between its sides, and it wasn't relaxed. Another termination of this face needn't have one. Such a field tilts a slab's levels, and makes its energy depend on its thickness. So its figures are unreliable, and none is given as a value."], "on_the_method": {"known_error": "None applies, since it gives no value."}}, "run_times": {"this_property": ["The learned potential PET-OMat, first guess at the structure, which DFT may not use (32 atoms): 32 s on 4 vCPUs (AMD EPYC).", "The learned potential PET-OMat, screening and relaxations of candidate slabs, 6 runs (at most 128 atoms): from 3.7 min (1 face) to 16 min (13 faces) on 16 vCPUs, summing to 49 min.", "r²SCAN single point, 16 runs: from 12 s (32 atoms, 36 k-points) to 10 min (192 atoms, 21 k-points, cell with vacuum) on 16 vCPUs (AMD EPYC), summing to 34 min.", "r²SCAN single point, 3 runs (32 atoms): from 21 s (24 k-points) to 29 s (30 k-points) on 4 vCPUs (AMD EPYC), summing to 76 s.", "r²SCAN relaxation in a fixed cell, 2 runs (4 k-points, cell with vacuum): 95 s (96 atoms, 10 steps) and 2.6 min (160 atoms, 9 steps) on 16 vCPUs (AMD EPYC).", "r²SCAN single point with band energies (160 atoms, 6 k-points, bands at 14 k-points, cell with vacuum): 3.2 min on 16 vCPUs (AMD EPYC).", "r²SCAN single point with band energies, 2 runs (32 atoms, bands at 1 k-point): 16 s (12 k-points) and 20 s (18 k-points) on 4 vCPUs (AMD EPYC).", "HSE06 single point with band energies (32 atoms, 12 k-points, bands at 2 k-points): 27 s on 16 vCPUs (AMD EPYC).", "HSE06 single point (96 atoms, 2 k-points, cell with vacuum): 89 s on 16 vCPUs (AMD EPYC).", "Together these used 25 vCPU-hours.", "These runs were for 7 cuts of its faces together."]}}